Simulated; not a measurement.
{"formula": "Y2TiVO6", "space_group": "P2_1/c", "property": "lattice thermal conductivity", "of": {"temperature_K": 300}, "method": {"name": "the phonons' Boltzmann equation with three-phonon, four-phonon and isotope scattering but none by spins, and wave-like tunnelling between branches, on forces from r²SCAN+U", "program": "The DFT code, phono3py 4.13 and FourPhonon 1.3, with our own scripts for the force constants", "known_error": "In our test of r²SCAN near 300 K on 44 crystals that are bonded in three dimensions, it lay typically 13% above single crystals' measured values and 50% above polycrystals', and one in ten was off by a factor of 2. None of those was a metal or a magnet, or held hydrogen."}, "notes": ["The crystal is taken as perfectly ordered, and any mixing of its elements on one kind of site, as in a solid solution, would usually lower the conductivity, and greatly if their masses differ widely.", "The conductivity is a mean over directions, for the perfect lattice as it is at 0 K, whether or not that survives to this temperature.", "The force constants were fitted to the forces in 70 randomly displaced supercells, with Born charges found by perturbation theory with PBEsol+U, on the crystal as relaxed in that, with a U of 2.4 eV on V.", "The forces are those of the antiferromagnetic state that was calculated, at 0 K. Heat that the spins carry is left out, and so is their scattering of phonons. That scattering would lower the lattice's part, above all where the spins are disordered. In our test at 300 K, MnF₂, MnO and MnTe, and NiO and Fe₂O₃ with a U, came out at 0.7 to 1.4 times their measured conductivities, but Cr₂O₃ at 3.4 times.", "The strongest bonds set the cubic forces' share, which says little of a loosely held atom.", "The carriers' medians are weighted by the heat that each mode carries, and that of the free path needn't be the product of the other two. These medians follow whichever modes still carry the heat, so more scattering can raise them.", "Branches are counted from the lowest at each wavevector.", "The phonons' mesh has 315 wavevectors, and a listed mode's share of the heat is that of all its equivalent wavevectors together. The modes nearest Γ also stand for the longer waves that the mesh misses, so their shares, and those of the lowest frequencies, depend on the mesh.", "Tunnelling between branches is in the conductivity, and is left out of the shares of the heat and of the medians.", "An element's sites are numbered in the order in which the structure lists them.", "The heat capacity and the diffusivity too are the vibrations' alone.", "Wavevectors q are in the reciprocal axes of the conventional cell.", "The remaining notes are on the crystal's structure and ground state.", "In our tests on oxides, the gap in r²SCAN with a U missed measured ones by 0.5 eV on average, and was about as often too wide as too narrow.", "r²SCAN+U can choose the wrong magnetic order, or give one to a crystal that really has none."], "caution": "The crystal's structure or ground state is in some doubt; see the notes after the results.", "values": {"conductivity_W_per_m_K": 5.5, "conductivity_by_axis_W_per_m_K": {"a": 5.5, "b": 5.7, "c": 5.1}, "principal_conductivities_W_per_m_K": [5.1, 5.7, 5.8], "isotopically_pure_conductivity_W_per_m_K": 5.5, "conductivity_in_100_nm_grains_W_per_m_K": 3.6, "conductivity_by_axis_within_one_100_nm_grain_W_per_m_K": {"a": 3.6, "b": 3.6, "c": 3.4}, "frequency_below_which_heat_is_carried_in_100_nm_grains_cm-1": {"50%": 87, "90%": 272}, "percent_of_heat_by_the_lowest_three_branches_in_100_nm_grains": 63, "lattice_thermal_diffusivity_mm2_per_s": 2.0, "isochoric_heat_capacity_MJ_per_m3_K": 2.82, "heat_carriers": {"median_free_path_nm": 56, "median_speed_km_per_s": 3.7, "median_lifetime_ps": 10, "percent_of_heat_capacity_that_carries_half_the_heat": 0.36}, "frequency_below_which_heat_is_carried_cm-1": {"50%": 64, "90%": 224}, "percent_of_heat_by_frequency_cm-1": {"0 to 50": 24, "50 to 100": 52, "100 to 150": 7, "150 to 200": 5, "200 to 250": 4, "250 to 300": 4, "over 300": 4}, "percent_of_heat_by_branch": {"1": 23, "2": 23, "3": 30, "4": 3, "5": 1, "6": 1, "7 to 60": 19}, "modes_that_carry_the_most_heat": [{"branch": 3, "at": "q = (0, 1/7, 0)", "equivalent_wavevectors": 2, "frequency_cm-1": 64, "speed_km_per_s": 7.3, "lifetime_ps": 27, "percent_of_heat": 6.5}, {"branch": 3, "at": "q = (1/9, 0, 0)", "equivalent_wavevectors": 2, "frequency_cm-1": 60, "speed_km_per_s": 6.8, "lifetime_ps": 26, "percent_of_heat": 5.0}, {"branch": 3, "at": "q = (1/9, 0, −1/5)", "equivalent_wavevectors": 2, "frequency_cm-1": 57, "speed_km_per_s": 7.0, "lifetime_ps": 24, "percent_of_heat": 4.4}, {"branch": 3, "at": "q = (0, 0, 1/5)", "equivalent_wavevectors": 2, "frequency_cm-1": 62, "speed_km_per_s": 6.6, "lifetime_ps": 18, "percent_of_heat": 3.1}, {"branch": 3, "at": "q = (0, 1/7, 1/5)", "equivalent_wavevectors": 4, "frequency_cm-1": 90, "speed_km_per_s": 6.5, "lifetime_ps": 10, "percent_of_heat": 3.0}, {"branch": 3, "at": "q = (1/9, 1/7, −1/5)", "equivalent_wavevectors": 4, "frequency_cm-1": 88, "speed_km_per_s": 6.9, "lifetime_ps": 8.2, "percent_of_heat": 2.8}, {"branch": 3, "at": "q = (1/9, 1/7, 0)", "equivalent_wavevectors": 4, "frequency_cm-1": 88, "speed_km_per_s": 6.5, "lifetime_ps": 8.7, "percent_of_heat": 2.6}, {"branch": 1, "at": "q = (1/9, 1/7, 0)", "equivalent_wavevectors": 4, "frequency_cm-1": 45, "speed_km_per_s": 3.6, "lifetime_ps": 26, "percent_of_heat": 2.4}], "heat_capacity_weighted_anharmonic_linewidth_percent_of_frequency": 2.2, "cubic_forces_at_classical_thermal_displacements_percent_of_harmonic": 15, "four_phonon_percent_of_heat_carrying_phonons_scattering": 7, "tunnelling_percent_of_conductivity": 9}, "structure": {"cell": {"a": 5.305, "b": 5.648, "c": 9.263, "beta": 124.21}, "sites": [["Y", "4e", 0.2714, 0.0692, 0.7518], ["Ti", "2a", 0, 0, 0], ["V", "2d", 0.5, 0, 0.5], ["O", "4e", 0.1234, 0.0469, 0.242], ["O", "4e", 0.2444, 0.7062, 0.0635], ["O", "4e", 0.3565, 0.1858, 0.0556]], "relaxed_in": "r²SCAN+U (U = 1.4 eV on Ti and 1 eV on V)", "starting_structure": "a calculated one from the Alexandria database"}, "ground_state": {"method": "r²SCAN+U", "program": "dft", "energy_above_hull_meV_per_atom": 0, "magnetic_order": "antiferromagnetic"}, "notes_on_the_results": {"notes": ["The direction of the lowest principal value lies 7° from c.", "The conductivity would be 8% higher without four-phonon scattering, and unchanged in the relaxation-time approximation.", "Our own correction for the longest sound waves, which phono3py's mesh samples poorly, gives 19% of the conductivity.", "The grains' walls are taken to scatter every phonon. The conductivity in grains includes 0.50 W/(m K) of tunnelling, which was calculated again with the walls' scattering added to the modes' widths. The values by axis within one grain include tunnelling.", "Tunnelling isn't calculated again for the mean values without four-phonon scattering and with one isotope of each element, but is held at 0.50 W/(m K).", "By the fitted force constants, the lowest optical mode at Γ is 95 cm⁻¹, with 64% of its kinetic energy on Y, 22% on O (11% on O3 and 10% on O2) and 10% on Ti; and the lowest mode of the waves that double the cell, at q = (0, 0, 1/2), is 76 cm⁻¹, moving the atoms mostly along a, with 53% of its kinetic energy on Y, 24% on O, 12% on Ti and 10% on V. A mode can be low because its atoms are heavy, so these shares needn't show which atom is held most loosely.", "A separate calculation of its harmonic spectrum, by frozen waves, found no imaginary mode at its own wavevectors.", "The remaining notes are on the crystal's structure and ground state.", "The lowest calculated mixture of competing phases rests on the fitted energy of V, with which that metal's compounds are usually off by 0.1 eV for each of its atoms, and seldom by over 0.3. Alloys and other metal-rich compounds of V are left out in r²SCAN+U, and one of them might lower the mixture."]}, "run_times": {"this_property": ["Drawing of randomly displaced supercells: 2 s on 4 vCPUs (AMD EPYC).", "r²SCAN+U single point, 74 runs (spin-polarised): from 17 s (60 atoms, 12 k-points) to 3.2 min (100 atoms, 9 k-points) on 16 vCPUs, summing to 71 min.", "PBEsol+U single point (20 atoms, 48 k-points, spin-polarised): 23 s on 4 vCPUs (Intel Xeon).", "PBEsol+U single point, 2 runs (20 atoms, spin-polarised): 36 s (192 k-points) and 41 s (180 k-points) on 16 vCPUs (Intel Xeon).", "PBEsol+U relaxation, 2 runs (20 atoms, spin-polarised): 10 s (90 k-points, 2 steps) and 27 s (48 k-points, 6 steps) on 16 vCPUs.", "PBEsol+U single point with band energies, 2 runs (20 atoms, 180 k-points, spin-polarised): 52 s (bands at 62 k-points) and 59 s (bands at 281 k-points) on 16 vCPUs (Intel Xeon).", "PBEsol+U DFPT permittivity and Born charges with their ground state (20 atoms, 96 k-points, further k-points of its own for the field's response, spin-polarised): 2.5 min on 16 vCPUs (Intel Xeon).", "phono3py and FourPhonon, phonon Boltzmann transport with three-phonon scattering and randomly sampled four-phonon processes, after a fit of force constants to given forces (20 atoms, 315 three-phonon q-points): 5.3 min on 16 vCPUs (AMD EPYC).", "Together these used 22 vCPU-hours."]}}